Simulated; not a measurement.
{"formula": "KCuHfSe2S", "space_group": "Cmcm", "property": "Bader charges", "method": {"name": "r²SCAN, with Bader's analysis of the density", "program": "our DFT code", "known_error": "In our tests on over 100 crystals, our DFT code's and VASP's mean charges of an element differed by 0.01 e in the median, and by about 0.3 e at most, in perchlorates, where our DFT code's match a calculation with all the electrons."}, "notes": ["A Bader charge is not an oxidation state: in a salt it's usually smaller, and in an alloy it also counts how the atoms share the space.", "Our own script averages the atoms' charges, and gives any maximum of the density on a bond between two like atoms of a non-metal or metalloid to those atoms.", "The values leave out spin–orbit coupling.", "The remaining notes are on the crystal's structure and ground state.", "r²SCAN puts Cu's and Ag's filled d levels too high, so such a compound's gap is typically 0.6 to 1.1 eV too narrow, and can close."], "values": {"mean_charges_e": {"K": 0.83, "Cu": 0.39, "Hf": 2.14, "Se": -1.09, "S": -1.17}, "mean_basin_volumes_Å3": {"K": 20.5, "Cu": 13.1, "Hf": 12.9, "Se": 32.6, "S": 25.3}}, "structure": {"cell": {"a": 3.83, "b": 14.462, "c": 9.894}, "sites": [["K", "4c", 0, 0.2625, 0.25], ["Cu", "4c", 0, 0.5337, 0.25], ["Hf", "4a", 0, 0, 0], ["Se", "8f", 0, 0.3735, 0.5486], ["S", "4c", 0, 0.9434, 0.25]], "relaxed_in": "r²SCAN", "starting_structure": "a calculated one from the Open Quantum Materials Database"}, "ground_state": {"method": "r²SCAN", "program": "our DFT code", "energy_above_hull_meV_per_atom": 0, "magnetic_order": "none"}, "run_times": {"this_property": ["Our DFT code, r²SCAN single point with Bader charges (12 atoms, 144 k-points): 50 s on 4 vCPUs (Intel Xeon)."]}}